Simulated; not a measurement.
{"step": "Ti(N(CH3)2)(NH2)* + H* → Ti(NH2)* + HN(CH3)2*", "face": "TiN(100)", "about": "Part of a network of reactions for the thermal atomic layer deposition of TiN on itself. The slab was cut from the crystal at rev-vdW-DF2's lattice (a = 4.230 Å), and is 6.4 Å thick, with its lowest 50% of atoms held and N and Ti outermost. In rev-vdW-DF2 it had the lowest surface energy of 6 endings with the film's own formula, of 6 low-index faces that aren't polar, each in its smallest cell. In rev-vdW-DF2's tests of this slab with Cl, CO and an adatom, a finer k-mesh than the energies' moved an energy of adsorption by up to 0.03 eV (1.4%), a wider cell (where the site was the same) by 0.010 eV (0.5%), and more held layers by 0.12 eV (6.2%), where the percentages are of those energies' mean size. Its low work function can bring the program's warning of density in the vacuum, but 7.5 Å more vacuum moved the energies of NH₃, NH₂ and Br by under 0.001 eV (0.1% of their binding). Vibrations are taken on a rigid slab, so by the reduced mass the stretch of a bond to one of its N, other than H's, can be a quarter or more too low.", "method": "Plane-wave PAW DFT in our DFT code. rev-vdW-DF2 made the structures and vibrations, from starts that learned potentials proposed, and r²SCAN+rVV10, optB88-vdW and RPBE are single points on those structures. optB88-vdW is close kin to rev-vdW-DF2, so their agreement shows little, and RPBE has no dispersion, so it binds large fragments too weakly. A star marks what is adsorbed. Each fragment is alone in its cell on a clean face, where a film that grows is crowded and rough. Energies are electronic, with no zero-point energy unless they say so. The slab is Ti48N48, with its lowest 48 atoms held, in a cell of 1.07 nm² by 25 Å, with a dipole correction. Its k-mesh is 2×2 shifted for structures and 3×3 for energies, which are extrapolated from a Gaussian smearing of 0.2 eV. Each energy had a search for lower electronic states. rev-vdW-DF2's also tested for a magnet, and the other methods have spin only where it found one. Wavenumbers are with the slab held still, so by the reduced mass the stretch of a bond to one of its atoms is too low, by up to about half where that atom is much the lighter. Reactants and products are each at their lowest found, and apart, from runs that aren't among those timed here. Atoms count as bonded within 1.22 times the sum of their covalent radii plus 0.1 Å, and hollows of different stacking aren't told apart.", "search": "The learned potential PET-MAD began 18 scans and 40 guesses with the bonds half made, and refined the lowest. Another learned potential climbed from 32 copies of the lowest tops. DFT tried 1 of the lowest paths, and a lower one may exist. Moves between sites and conformers are taken to be faster than the step. One calculator jumped between all these structures, which is the likely cause of any warning on its trajectory's energy.", "known_errors": ["Against 15 barriers of small molecules on Ru, Rh, Ir and NiAl, derived from measurements (three are those of functionals that match molecular beams, one of them RPBE), the mean absolute error was 0.41 eV (46% of the mean size) in rev-vdW-DF2, 0.50 (55%) in r²SCAN+rVV10, 0.35 (39%) in optB88-vdW and 0.16 (18%) in RPBE. On average rev-vdW-DF2 put the 7 from the gas 0.56 eV (77%) too low, the 5 splittings on the surface 0.29 eV (31%) too low and the 3 recombinations 0.28 eV (22%) too high. In rev-vdW-DF2, 29 differences between them of over 0.2 eV (0.87 on average) were 58% off, and 86% had the right sign. So rev-vdW-DF2 missed our pass mark (0.2 eV and 25%, with differences under 50% off and 85% right in sign). RPBE met it. Trends between faces are barely tested. No measured case had a halogen, a precursor or a large ligand, or was on Mo or a silicide.", "In all 26 whole reactions that were checked against tabulated enthalpies (of metal halides, carbonyls and RuO₄), all four methods put the way from the gaseous precursor to the film too far uphill, by a mean 1.6 to 1.9 eV a molecule (47% to 57% of the mean size). Their spread doesn't show this error, and how it's shared among the steps is unknown.", "A random 162 steps were searched again on PET-MAD alone, about three times as hard and from another seed. In rev-vdW-DF2 its top was over 0.1 eV lower (about 14% of a typical barrier) in 24, and that much higher in 11. Only 10 of the lower ones were converged saddles that lead to the products, and those were at most 0.5 eV lower.", "As a test of the program alone, VASP made r²SCAN+rVV10 single points on the same structures for 1099 steps of smaller fragments without spin. Its barriers differed from our DFT code's by a mean 0.004 eV (0.6% of their mean size), and by at most 0.03."], "outcome": "The top is a saddle that was converged on DFT's forces, with a negative curvature along its mode. DFT relaxations from its two sides gave the structures before and after it. Those could stop at 0.05 eV/Å, so either may be a shelf and no true minimum. It's the highest point of a path of several stages, not all of which DFT followed.", "top_above_the_reactants_eV": {"r²SCAN+rVV10": 1.99, "optB88-vdW": 1.79, "RPBE": 1.45}, "reaction_energy_eV": {"rev-vdW-DF2": 1.1, "r²SCAN+rVV10": 1.23, "optB88-vdW": 1.19, "RPBE": 0.98, "range": "0.25 eV, 22% of their mean size (0.13 eV without RPBE)", "signs": "agree"}, "rates": {"about": "By transition-state theory, at kT/h over the highest in free energy of the top and the two sides, with no tunnelling, diffusion or count of equivalent paths. Where two fragments meet, a constant is per site, and is to be multiplied by both coverages. The adsorbate's atoms vibrate harmonically on a rigid slab, with imaginary modes and those under 50 cm⁻¹ raised to that, which understates the entropy of what is loosely bound.", "°C": [200, 300, 400], "forward": {"rev-vdW-DF2_zero_point_change_to_the_top_eV": 0.12, "rev-vdW-DF2_prefactor_over_the_top_at_300_°C_per_s": "3.5e+13", "log10_rate_constant_per_s": {"rev-vdW-DF2": [-5.6, -2.2, 0.1], "r²SCAN+rVV10": [-8.9, -5.0, -2.3], "optB88-vdW": [-6.9, -3.3, -0.8], "RPBE": [-3.2, -0.3, 1.8], "range": [5.7, 4.7, 4.1], "range_without_RPBE": [3.3, 2.8, 2.4]}}, "backward": {"rev-vdW-DF2_zero_point_change_to_the_top_eV": -0.08, "rev-vdW-DF2_prefactor_over_the_top_at_300_°C_per_s": "8.2e+12", "log10_rate_constant_per_s": {"rev-vdW-DF2": [7.6, 8.6, 9.3], "r²SCAN+rVV10": [5.7, 7.0, 7.9], "optB88-vdW": [7.3, 8.3, 9.0], "RPBE": [8.7, 9.5, 10.0], "range": [3.0, 2.5, 2.1], "range_without_RPBE": [1.9, 1.6, 1.4]}}}, "in_rev-vdW-DF2": {"apart": {"Ti(N(CH3)2)(NH2)*": "Ti to 1 N and 4 Ti; N to 1 Ti (×2)", "H*": "H to 1 Ti", "Ti(NH2)*": "Ti to 1 N and 4 Ti; N to 1 Ti", "HN(CH3)2*": "N to 1 Ti"}, "along_the_path": {"before": {"eV_against_the_top_on_the_structures_mesh": -0.97, "parting_Ti1–N6_Å": 2.23, "forming_N6–H14_Å": 1.04, "bonded": "Ti to 1 N and 4 Ti; N to 1 Ti"}, "top": {"eV_against_the_top_on_the_structures_mesh": 0.0, "parting_Ti1–N6_Å": 3.54, "forming_N6–H14_Å": 1.02, "bonded": "Ti to 1 N and 4 Ti; N to 1 Ti"}, "after": {"eV_against_the_top_on_the_structures_mesh": -0.56, "parting_Ti1–N6_Å": 5.02, "forming_N6–H14_Å": 1.03, "bonded": "Ti to 1 N and 4 Ti; N to 1 Ti (×2)"}}, "at_the_top": {"bonds_to_the_slab_Å": {"Ti1–N(s)": [1.89], "Ti1–Ti(s)": [2.85, 2.9, 3.02, 3.04], "N11–Ti(s)": [2.24]}, "own_bonds_Å": {"C2–N6": 1.46, "Ti1–C7": 2.49, "N6–C7": 1.45, "Ti1–H9": 2.08, "Ti1–H10": 2.11, "Ti1–N11": 2.0}, "bader_charge_e": 0.26, "bader_charges_e": {"Ti1": 1.03, "C2": 0.34, "N6": -0.97, "C7": 0.24, "N11": -1.3}, "work_function_eV": {"clean": 3.17, "with_it": 2.42}, "d_band_centre_of_the_bonded_atoms_when_clean_eV": 0.79, "largest_move_of_a_slab_atom_Å": 0.14, "wavenumbers_cm-1": "77i 52 61 76 100 121 124 146 177 243 283 321 352 427 523 544 552 558 708 932 1034 1074 1117 1143 1266 1326 1396 1404 1427 1433 1435 1456 1536 2522 2610 2837 2858 2953 3003 3336 3393 3429"}}, "run_times": ["a search for a fragment's poses with the learned potential PET-MAD (109 atoms): 1,007 s on 16 vCPUs (Intel Xeon).", "a search for a step's saddles with the learned potential PET-MAD (110 atoms): 1,945 s on 16 vCPUs (AMD EPYC).", "rev-vdW-DF2 search for a saddle and its ends in our DFT code, with the learned potential PET-MAD choosing the steps (110 atoms): 828 s on 16 vCPUs (AMD EPYC).", "rev-vdW-DF2 relaxation of a slab in our DFT code (96 atoms): 72 s on 16 vCPUs (Intel Xeon).", "rev-vdW-DF2 single point on a slab in our DFT code, with a search for lower electronic states, 3 runs (96 to 110 atoms): 53 to 345 s each on 16 vCPUs (AMD EPYC, Intel Xeon).", "r²SCAN+rVV10 single point on a slab in our DFT code, with a search for lower electronic states, 2 runs (96 to 110 atoms): 141 to 209 s each on 16 vCPUs (AMD EPYC).", "optB88-vdW single point on a slab in our DFT code, with a search for lower electronic states, 2 runs (96 to 110 atoms): 53 to 71 s each on 16 vCPUs (AMD EPYC).", "RPBE single point on a slab in our DFT code, with a search for lower electronic states, 2 runs (96 to 110 atoms): 49 to 125 s each on 16 vCPUs (AMD EPYC, Intel Xeon).", "searches for saddles and their ends with a learned potential, and not DFT (110 atoms): 20 s on one shared H100.", "rev-vdW-DF2 force constants of an adsorbate by finite differences in our DFT code, 3 runs (110 atoms): 513 to 1,415 s each on 16 vCPUs (Intel Xeon)."]}